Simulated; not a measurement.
{"formula": "MgInVO4", "space_group": "P4_122", "property": "Bader charges", "method": {"name": "r²SCAN+U (U = 1 eV on V), with Bader's analysis of the density", "program": "our DFT code", "known_error": "In our tests on over 100 crystals, our DFT code's and VASP's mean charges of an element differed by 0.01 e in the median, and by about 0.3 e at most, in perchlorates, where our DFT code's match a calculation with all the electrons."}, "notes": ["Sites are numbered by element in the order of the structure's list, and are given only where an element's atoms differ by 0.05 e or more.", "A Bader charge is not an oxidation state: in a salt it's usually smaller, and in an alloy it also counts how the atoms share the space.", "Our own script averages the atoms' charges, and gives any maximum of the density on a bond between two like atoms of a non-metal or metalloid to those atoms.", "The remaining notes are on the crystal's structure and ground state.", "In our tests on oxides, the gap in r²SCAN with a U missed measured ones by 0.5 eV on average, and was about as often too wide as too narrow.", "r²SCAN+U can choose the wrong magnetic order, or give one to a crystal that really has none."], "structure": {"cell": {"a": 6.079, "c": 8.731}, "sites": [["Mg", "4a", 0, 0.2499, 0], ["In", "4c", 0.2484, 0.2484, 0.375], ["V", "4b", 0.5, 0.2506, 0], ["O", "8d", 0.0281, 0.2583, 0.7604], ["O", "8d", 0.2572, 0.4765, 0.987]], "relaxed_in": "r²SCAN+U (U = 1 eV on V)", "starting_structure": "a calculated one from the Open Quantum Materials Database"}, "values": {"mean_charges_e": {"Mg": 1.76, "In": 1.86, "V": 1.96, "O": -1.39}, "charges_of_unlike_sites_e": {"O1": -1.42, "O2": -1.37}, "mean_basin_volumes_Å3": {"Mg": 4.5, "In": 14.3, "V": 7.9, "O": 13.5}}, "ground_state": {"method": "r²SCAN+U", "program": "our DFT code", "energy_above_hull_meV_per_atom": 21, "magnetic_order": "antiferromagnetic"}, "run_times": {"this_property": ["Our DFT code, r²SCAN+U single point with Bader charges (28 atoms, 108 k-points, spin-polarised): 40 s on 16 vCPUs (AMD EPYC)."]}}